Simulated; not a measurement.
{"property": "binding of a point defect to a dislocation", "host": "GaP", "host_structure": "zinc-blende", "dislocation": "30° Shockley partial", "burgers_vector": "1/6⟨112⟩, 2.23 Å long", "line": "⟨110⟩", "glide_plane": "{111}", "core": "Ga core", "form": "glide set, with its core atoms paired along the line", "defect": "Be in place of Ga", "series": ["Substitutes for Ga, and its vacancy, at the 30° Shockley partial (Ga core) in GaP, by defect", "Be in place of Ga at the dislocations of GaP, by dislocation"], "definition": "The defect's energy in the perfect crystal less that at its best place found at the core, each over the same cell without it, so that a positive value means attraction. The defect is defined by the atoms added and removed, and may take any shape. The main value has the Fermi level at the middle of each method's own gap, and on each side the charge that HSE06 makes stable there, among those found. The cores' own bands keep their filling.", "cell": "A periodic cell of 576 atoms, 15.4 Å long along the line, has two straight dislocations of opposite sign, joined by a ribbon of intrinsic stacking fault. Each lies 19 Å from the nearest other, and the cell was strained to cancel its mean stress, except along the line. The two cores are chemically unlike, and can carry opposite charges, which shifts each one's electrostatic potential. One dislocation takes the defect.", "method": "Plane-wave PAW DFT in our DFT code, at 0 K, with no vibrations or spin–orbit coupling. Every run has a cutoff of 330 eV (the middle of its fade, and below the program's default for many elements) and Gaussian smearing of 0.01 eV. r²SCAN relaxed the structures, at its own lattice. The values in HSE06 and a dielectric-dependent r²SCAN hybrid (10.7% exact exchange, which is 1/ε∞ in r²SCAN) are single points on those. Each supercell's energy follows our DFT code's search for lower electronic states, magnetic ones included. The reference is a perfect supercell of 576 atoms with the same length along the line. Forces are under 0.02 eV/Å, at the k-point (¼, ¼, ¼). Charged cells have Kumagai and Oba's correction, with r²SCAN's static permittivity (a mean of 11.4), and the two cells are aligned by the potential at the atoms farthest from the cores. A charge counts only where our own test finds its carriers bound to the defect, and not spread through the cell or along a core. A carrier that only a hybrid's own relaxation would trap is missed.", "search": "At the core the learned potential PET-MAD made 62 relaxations, from unlike sites and from random leaps. At each charge of the main search another learned potential relaxed 41 starts. DFT relaxed 27 structures: the lowest of those and some sites picked for their strain or bonding, and at other charges its own lowest and some with a bond opened, and some for their likeness to the crystal's best. The perfect crystal was searched likewise, with 3 in DFT.", "known_errors": "This kind of calculation missed its small check against measurements. In Si, r²SCAN binds neutral O 44% and neutral B 90% more strongly than measured, and neutral Au 53% more weakly, though measurements average over sites. A weaker check of sites, mostly against images of nitride alloys, passed with 9 of 10: in eight cases in GaN, AlN and diamond (four from one experiment) r²SCAN puts the solute on the observed side of the core, as its size alone would, and in GaN it picks the dislocation that gathers more Al, but not the one that gathers more Mg. Binding energies in other hosts, and the charge levels, are unchecked. In 15 repeats, a cell with 1.8 times the atoms changed r²SCAN's binding by 0.025 eV (3%) on average, and by up to 0.08 eV (20%) for a charged dopant in GaAs. In 5, a longer line changed it by 0.016 eV (1%) on average. In 29 random cases, two searches from different seeds, one twice as wide and neither with exchanges of atoms, gave main values within 0.05 eV in 25. For a vacancy and an interstitial in SiC they differed by 0.6 and 0.7 eV (19 and 66%). In 6 cases the energy at some charge differed by over 0.1 eV, so the other charges and the levels are less sure. On 67 bindings in 14 semiconductors, r²SCAN in VASP differed by 0.024 eV (2%) on average, and at most by 0.18 eV (43%), for Cu in InP. That leaves out five in which VASP ended in another spin state, and those in which it gave no value. In 58 tests of r²SCAN, PBEsol and RPBE on small cells, these settings gave forces within 0.5% of those at 600 eV with the default cores.", "doubts": ["A charged defect's binding here includes the electrostatic potential of a charged line, which depends on the distance to the other core, and in a real crystal on its screening.", "Some of these results are doubtful; see the notes after them."], "charge": {"at_the_core": 1, "in_the_perfect_crystal": -1}, "binding_energy_eV": {"r²SCAN": -0.08, "HSE06": 0.11, "dielectric-dependent r²SCAN hybrid": 0.03}, "agreement": "They disagree on the sign. They span 0.19 eV, or 259% of their mean size.", "by_charge": {"+3": {"r²SCAN at the core": "3 P at 2.11–2.12 Å, 0.0 μB, but not stable while the clean core is neutral, so the core itself may hold these carriers", "r²SCAN in the perfect crystal": "not calculated"}, "+2": {"r²SCAN at the core": "3 P at 2.11–2.12 Å, 1.0 μB, but not stable while the clean core is neutral, so the core itself may hold these carriers", "r²SCAN in the perfect crystal": "not calculated"}, "+1": {"r²SCAN at the core": "3 P at 2.11–2.12 Å, 0.0 μB", "r²SCAN in the perfect crystal": "leaves holes in a band"}, "0": {"r²SCAN at the core": "3 P at 2.12–2.16 Å, 1.0 μB", "r²SCAN in the perfect crystal": "leaves holes in a band"}, "−1": {"r²SCAN at the core": "4 P at 2.16–2.25 Å, 0.0 μB", "r²SCAN in the perfect crystal": "4 P at 2.21 Å, 0.0 μB", "binding_eV": {"r²SCAN": -0.13, "HSE06": -0.13}}}, "charge_levels": {"about": "Transitions between the charges that count, in eV above the perfect crystal's valence edge, so with no shallow, hydrogen-like ones. HSE06 has only the charges that r²SCAN makes stable, or nearly so, in or near its gap, at the core or in the crystal. The core's are given only within the window in which the clean core stays neutral, as judged by the clean array's bands and by opening a bond to trap two carriers.", "r²SCAN": {"crystal's_gap": 1.85, "in_the_perfect_crystal": "none found", "window": [0.42, 1.47], "at_the_core": {"+1/−1": 0.95}, "binding_eV_with_the_Fermi_level_at_the_window's_ends": [0.93, -0.13]}, "HSE06": {"crystal's_gap": 2.23, "in_the_perfect_crystal": "none found", "window": [0.71, 1.96], "at_the_core": {"+1/−1": 1.24}, "binding_eV_with_the_Fermi_level_at_the_window's_ends": [0.93, -0.13]}}, "by_place": {"about": "r²SCAN's binding at each unlike place that it relaxed, with the charge −1 there and in the perfect crystal. It leaves out 4 where the defect didn't hold that charge or the other dislocation changed, which may be lower.", "columns": ["x from the core's middle (Å)", "y", "the clean site's volume (% over the crystal's)", "nearest atoms", "binding (eV)"], "rows": [[-9.5, -8.9, 0.2, "4 P at 2.21–2.22 Å", -0.02, "between the dislocations"], [2.3, 3.7, -2.9, "4 P at 2.16–2.25 Å", -0.13], [-1.0, 3.7, -1.6, "4 P at 2.16–2.22 Å", -0.13], [-1.0, 3.8, -4.7, "4 P at 2.16–2.21 Å", -0.18], [-1.7, -2.6, 3.7, "4 P at 2.16–2.39 Å", -0.22], [1.8, -2.6, 5.1, "4 P at 2.22–2.32 Å", -0.24], [0.0, 0.8, 1.9, "3 P + 1 Ga at 2.13–2.37 Å", -0.56]]}, "structures_in_r²SCAN": {"about": "Of the main states. Atoms are given in Å from the guest, with z along the line, and at the core y normal to {111}. The crystal's nearest neighbours are 2.36 Å apart. A Löwdin charge depends on its basis, and suits only a comparison of the two places.", "clean_core": {"period_ang": 7.71, "in_7.71_ang_of_line": {"rings_of_3_4_5_or_7_atoms": {"5": 3}, "atoms_without_their_four_usual_neighbours": {"Ga bonded to 1 Ga and 3 P": 2}}, "shortest_and_longest_bonds_ang": {"Ga–P": [2.32, 2.46], "Ga–Ga": [2.48, 2.48]}, "least_and_greatest_bond_angle_deg": [88, 128]}, "at_the_core": {"ang_from_the_core's_middle": 0.8, "side": "the extra half-plane's (compressed)", "clean_site's_Voronoi_volume_percent_over_the_crystal's": 1.9, "clean_site's_neighbours": {"Ga": 1, "P": 3}, "electron's_potential_energy_at_the_clean_site_over_the_far_atoms'_eV": 0.72, "nearest_atoms": "3 P at 2.11–2.12 Å", "ang_off_its_site": 0.71, "host_atoms_that_moved_over_0.3_bonds": 1, "Lowdin_charge_e": 1.36, "moment_added_to_the_cell_muB": 0.0, "charge_correction_eV": 0.08, "atoms": ["Be 0.00 0.00 0.00", "P 0.02 2.11 0.06", "P 1.82 -0.98 -0.42", "P -1.83 -0.97 0.46", "Ga -3.02 -0.23 -1.52", "Ga 3.06 -0.21 1.48", "Ga -1.07 2.94 -1.84", "Ga 2.18 2.96 -0.13", "Ga -1.10 2.96 1.96", "Ga -1.73 -3.33 0.72", "Ga 1.70 -3.35 -0.74", "Ga 3.11 -0.23 -2.25", "Ga -3.11 -0.22 2.29", "Ga -0.02 -0.02 3.90", "P -1.89 -0.99 -3.47", "P 1.97 -1.05 3.44", "P -3.25 2.12 -1.68"]}, "in_the_perfect_crystal": {"nearest_atoms": "4 P at 2.21 Å", "ang_off_its_site": 0.0, "host_atoms_that_moved_over_0.3_bonds": 0, "Lowdin_charge_e": 1.38, "moment_added_to_the_cell_muB": 0.0, "charge_correction_eV": 0.06, "atoms": ["Be 0.00 0.00 0.00", "P 0.00 2.21 0.00", "P -2.09 -0.74 0.00", "P 1.04 -0.74 -1.81", "P 1.04 -0.74 1.81", "Ga -2.21 -3.08 0.00", "Ga -3.29 -0.01 -1.88", "Ga -1.08 3.11 -1.88", "Ga 1.11 -3.08 -1.91", "Ga -3.29 -0.01 1.88", "Ga -1.08 3.11 1.88", "Ga 1.11 -3.08 1.92", "Ga 2.17 3.11 0.00", "Ga 3.28 -0.01 -1.91", "Ga 3.28 -0.01 1.92", "Ga 0.02 -0.01 -3.80", "Ga 0.02 -0.01 3.80"]}}, "notes_on_the_results": {"doubts": ["In r²SCAN the defect is hardly bound or is repelled, so the value is only that of the best place tried, 1 Å from the core's middle, and would tend to zero farther out."]}, "run_times": ["r²SCAN relaxation of the host alone in the dipole's cell, with a search for lower electronic states, in our DFT code (576 atoms): 46 s on one H200.", "a search of a defect's sites and shapes, with the learned potential PET-MAD, 2 runs (576 atoms): 139 to 193 s each on 16 vCPUs (AMD EPYC).", "r²SCAN relaxation of the defect in the dipole's cell, with a search for lower electronic states, in our DFT code, 27 runs (576 atoms): 41 to 275 s each on one H100.", "relaxations with a learned potential, and not DFT, 8 runs (576 atoms): 5 to 11 s each on one shared H100.", "r²SCAN relaxation of the host after the guest has left, in the dipole's cell, with a search for lower electronic states, in our DFT code, 3 runs (576 atoms): 53 to 70 s each on one H100.", "HSE06 single point of the defect in the dipole's cell, with a search for lower electronic states, in our DFT code, 4 runs (576 atoms): 86 to 91 s each on one H100.", "HSE06 single point of the host alone in the dipole's cell, with a search for lower electronic states, in our DFT code (576 atoms): 86 s on one H100.", "r²SCAN relaxation of carriers that the clean core traps, in the dipole's cell, with a search for lower electronic states, in our DFT code, 2 runs (576 atoms): 43 to 76 s each on one H100.", "HSE06 single point of carriers that the clean core traps, in the dipole's cell, with a search for lower electronic states, in our DFT code (576 atoms): 87 s on one H100.", "dielectric-dependent r²SCAN hybrid single point of the defect in the dipole's cell, with a search for lower electronic states, in our DFT code (576 atoms): 115 s on one H100.", "dielectric-dependent r²SCAN hybrid single point of the host alone in the dipole's cell, with a search for lower electronic states, in our DFT code (576 atoms): 116 s on one H200.", "r²SCAN relaxation of the host alone in the perfect supercell, with a search for lower electronic states, in our DFT code (576 atoms): 35 s on one H200.", "r²SCAN relaxation of the defect in the perfect supercell, with a search for lower electronic states, in our DFT code, 2 runs (576 atoms): 37 to 80 s each on one H200.", "r²SCAN relaxation of the defect in the perfect supercell, with a search for lower electronic states, in our DFT code (576 atoms): 52 s on one H100.", "HSE06 single point of the defect in the perfect supercell, with a search for lower electronic states, in our DFT code (576 atoms): 88 s on one H200.", "HSE06 single point of the host alone in the perfect supercell, with a search for lower electronic states, in our DFT code (576 atoms): 79 s on one H200.", "dielectric-dependent r²SCAN hybrid single point of the defect in the perfect supercell, with a search for lower electronic states, in our DFT code (576 atoms): 120 s on one H200.", "dielectric-dependent r²SCAN hybrid single point of the host alone in the perfect supercell, with a search for lower electronic states, in our DFT code (576 atoms): 112 s on one H200."]}